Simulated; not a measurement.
{"formula": "MgGa2Te4", "space_group": "R-3m", "property": "band gap under pressure", "method": {"name": "r²SCAN+rVV10, from cells of slightly less and more volume with the shape and atoms relaxed, at 0 K", "program": "dft", "known_error": "In our tests of r²SCAN on nine mostly stiff crystals without moments, the gap's dE/d ln V was on average 1.0 eV from the measured one and its dE/dP 7 meV per GPa, though a soft crystal's error per GPa can be many times that."}, "notes": ["Its molecules, chains or layers are only weakly bound to one another, so the modulus, and any slope per GPa, is rough.", "The remaining notes are on the crystal's structure and ground state.", "With spin–orbit coupling a gap in r²SCAN+rVV10 is usually too narrow, so it needn't be nearer the real one than the gap without."], "caution": "Some of these results are doubtful; see the notes after them.", "structure": {"cell": {"a": 4.217, "c": 41.854}, "sites": [["Mg", "3a", 0, 0, 0], ["Ga", "6c", 0, 0, 0.2365], ["Te", "6c", 0, 0, 0.1251], ["Te", "6c", 0, 0, 0.2969]], "relaxed_in": "r²SCAN+rVV10", "starting_structure": "a guess, made by putting other elements into a known structure and scaling its cell"}, "values": {"gap_slope_with_pressure_meV_per_GPa": 65.6, "gap_slope_with_log_volume_eV": -1.84, "least_direct_gap_slope_with_log_volume_eV": -1.8, "hydrostatic_bulk_modulus_GPa": 28.1}, "ground_state": {"method": "r²SCAN+rVV10", "program": "dft", "energy_above_hull_meV_per_atom": 27, "band_gap_eV": 0.27, "band_gap_with_spin_orbit_eV": 0.0, "magnetic_order": "none"}, "notes_on_the_results": {"notes": ["With 1% less and more volume (steps of 0.01 in ln V), and the shape and atoms relaxed, the pressure changes by +0.30 and −0.26 GPa, which is a bulk modulus of 28.1 GPa. Each 1% of volume changes a by 0.23% and c by 0.54%.", "The r²SCAN+rVV10 gap changes by +19 meV when squeezed and by −18 meV when stretched, so dE/d ln V is −1.84 eV and dE/dP is 65.6 meV per GPa.", "The least direct gap changes by +19 meV when squeezed and by −17 meV when stretched, so its dE/d ln V is −1.80 eV and its dE/dP is 64.3 meV per GPa.", "Spin–orbit coupling closes the gap in r²SCAN+rVV10, so these values, which leave it out, may be far off.", "The remaining notes are on the crystal's structure and ground state.", "The crystal lies 27 meV per atom above another structure of this formula, one built by analogy with a form of ZnGa₂Te₄, in space group I-4.", "In r²SCAN+rVV10, a gap as narrow as this crystal's is often half the real one, or less."]}, "run_times": {"this_property": ["r²SCAN+rVV10 relaxation in a fixed cell, 7 runs (7 atoms, 196 k-points): from 5 s (1 step) to 17 s (5 steps) on 16 vCPUs, summing to 58 s.", "r²SCAN+rVV10 single point with band energies, 3 runs (7 atoms, 121 k-points, bands at 90 k-points): 4 to 9 s each on 16 vCPUs, summing to 19 s.", "Together these used 21 vCPU-minutes."]}}